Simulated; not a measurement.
{"formula": "Ni3TeO6", "space_group": "R3", "property": "sound speeds, the Debye temperature, and rough estimates of the thermal conductivity", "method": {"name": "Christoffel's equation for sound, starting from the crystal as relaxed in rVV10", "program": "VASP 6.6.1", "run_in": "rVV10", "by_quantity": ["Debye temperature, longitudinal speed of sound, transverse speed of sound: rVV10, from the elastic constants"], "in_general": "The elastic constants, from strained cells in the ground state's own method, give the speeds and the Debye temperature. Cahill's model gives the conductivity of a glass, and Slack's formula a rough one for the crystal, with no scattering calculated and the anharmonicity guessed from Poisson's ratio. In our test on 51 measured crystals, with r²SCAN's elastic constants, Slack's was typically off by a factor of 2.6, either way. The ground state's own program gives the stresses. Our own scripts fit the elastic constants to them, and apply the published formulas."}, "structure": {"cell": {"a": 5.18, "c": 13.962}, "sites": [["Ni", "3a", 0, 0, 0], ["Ni", "3a", 0, 0, 0.2038], ["Ni", "3a", 0, 0, 0.4956], ["Te", "3a", 0, 0, 0.6966], ["O", "9b", 0.029, 0.6753, 0.7639], ["O", "9b", 0.032, 0.3677, 0.2669]], "relaxed_in": "rVV10", "starting_structure": "a measured one from the Crystallography Open Database"}, "values": {"longitudinal_sound_speed_of_a_polycrystal_in_km/s": 6.52, "shear_sound_speed_of_a_polycrystal_in_km/s": 3.39, "Debye_mean_of_the_sound_speeds_in_km/s": 3.79, "highest_sound_speed_in_any_direction_in_km/s": 6.71, "lowest_sound_speed_in_any_direction_in_km/s": 3.31, "acoustic_impedance_of_a_polycrystal_in_MRayl": 40.0, "Debye_temperature_from_the_elastic_constants_in_K": 511, "least_lattice_thermal_conductivity_at_300_K_by_Cahill's_model_in_W/(m_K)": 1.24, "lattice_thermal_conductivity_at_300_K_by_Slack's_formula_in_W/(m_K)": 7.5}, "notes_on_the_results": {"notes": ["Sound, from the elastic constants by VASP's rVV10: in a polycrystal 6.52 km/s lengthwise and 3.39 in shear, from a bulk modulus of 167 GPa, a shear modulus of 70.6 GPa and a density of 6.14 g/cm³. Its acoustic impedance is 40.0 MRayl.", "The three waves' speeds in km/s are 6.69, 3.49 and 3.34 along a; 6.16, 3.39 and 3.39 along c. Over all directions they range from 3.31 to 6.71.", "Debye temperature: 511 K, from a mean speed of 3.79 km/s, which is over the single crystal's directions and weights the slowest waves most.", "Cahill's model gives 1.24 W/(m K) at 300 K for the conductivity that its lattice would have as a glass, which is roughly the least that it could have.", "Slack's formula gives 7.5 W/(m K) at 300 K, for 10 atoms in the primitive cell and a Grüneisen parameter of 1.87, which is only guessed from Poisson's ratio, 0.31. No scattering of phonons was calculated."]}, "run_times": {"this_calculation": ["The learned potential PET-OMat, finite-difference Hessian to precondition DFT's relaxation, 5 runs (10 atoms): 11 to 13 s each on 4 vCPUs (AMD EPYC), summing to 63 s.", "VASP, rVV10 relaxation in a fixed cell for the elastic constants, 5 runs (10 atoms, 11×11×11 k-mesh, spin-polarised): from 11 min (2 steps) to 2.6 h (4 steps) on 16 vCPUs (AMD EPYC), summing to 8.6 h.", "Together these used 138 vCPU-hours."]}}